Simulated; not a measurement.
{"formula": "MoCo2Pt", "space_group": "I-4m2", "property": "optical response and colour of a metal", "method": {"name": "r²SCAN", "program": "dft", "known_error": "In our tests on 21 metals, its reflectance near 633 nm missed the measured one by 4 percentage points in the median, but by 19 to 28 in copper, TiN and AuAl₂, and in an earlier test by 38 in VN."}, "notes": ["The spectrum is that of independent particles, without local fields or spin–orbit coupling. The free electrons' damping isn't calculated, but taken as 0.1 eV. The transitions between bands are smeared by 0.1 eV, and their lifetimes, which would smooth peaks and dips, are left out.", "A reflectance is a flat surface's at normal incidence, and the colour is that of its mirror reflection in daylight. They and ε are means over polarisations. The film is free-standing and has that mean ε, and the sunlight is AM1.5G. The sphere is far smaller than the wavelength, and a value for a range is a mean over photon energy. The dip is the lowest clear local minimum from 390 to 750 nm, and its place is only rough.", "These are the figures of the magnetic order that is given, and can change much with that order. The plasma energy and colour can be far off if the moments are false.", "The lowest plasmon is taken as the first energy at which ε₁ rises through zero with an ε₂ under 2, or under 5 if that zero is sharp.", "The remaining notes are on the crystal's structure and ground state.", "r²SCAN puts the magnetic metals Cr, Fe and Co too low in energy beside many of their compounds, so one that has been made can seem unstable, most of all where that element is among its competing phases.", "r²SCAN can give a metal moments that are too large, or that the real one lacks, and can choose the wrong order."], "values": {"unscreened_plasma_energy_of_free_electrons_eV": 3.97, "least_unscreened_plasma_energy_over_polarisations_eV": 3.38, "polarisation_of_plasmon_and_onset": "across c", "lowest_plasmon_eV": null, "interband_onset_eV": null, "reflectance_percent": {"450 nm": 65, "550 nm": 62, "633 nm": 59, "650 nm": 59}, "permittivity_at_633_nm": {"ε1": 12, "ε2": 34}, "dip_in_reflectance": {"wavelength_nm": 630, "reflectance_percent": 59}, "interband_ε2": {"0.5 eV": 68, "0.75 eV": 51, "1 eV": 46, "1.25 eV": 43, "1.5 eV": 40, "2 eV": 34, "3 eV": 32, "5 eV": 7.3}, "colour_CIELAB": {"L*": 83, "a*": -2, "b*": -3, "C*": 3}, "sunlight_absorbed_by_an_opaque_piece_percent": 37, "daylight_through_a_10_nm_film_percent": 10, "width_of_hyperbolic_range_eV": 0.0, "absorption_of_a_small_sphere_in_water_um2_per_um3": {"400 to 700 nm": 6.8, "700 to 1350 nm": 3.1}, "mean_interband_ε2_from_800_to_2500_nm": 48}, "structure": {"cell": {"a": 3.713, "c": 7.574}, "sites": [["Mo", "2a", 0, 0, 0], ["Co", "2b", 0, 0, 0.5], ["Co", "2c", 0, 0.5, 0.25], ["Pt", "2d", 0, 0.5, 0.75]], "relaxed_in": "r²SCAN", "starting_structure": "a calculated one from the Alexandria database"}, "ground_state": {"method": "r²SCAN", "program": "dft", "energy_above_hull_meV_per_atom": 116, "magnetic_order": "ferromagnetic"}, "notes_on_the_results": {"notes": ["The free electrons' plasma energy is 3.97 eV (4.2 across c and 3.4 along c). The plasmon is given for light polarised across c, where the crystal conducts best. That polarisation's ε₁ first rises through zero at 0.65 eV, but with an ε₂ of 62 that is too damped to count as a plasmon. That polarisation has no plasmon up to 24 eV.", "Up to 8 eV, the mean ε₂ of the transitions between bands has local peaks of 67 at 0.5 eV and 41 at 2.3 eV. For light polarised across c, the ε₂ of the transitions between bands is already over 1 at 0.3 eV, the lowest energy that is looked at, so no onset is given.", "The absorption of a small sphere of it in water has no strong, clear peak between 0.5 and 5 eV, but rises to 69 μm² per μm³ by 5 eV. The sphere's plasmon needs ε₁ near −3.5 and a small ε₂.", "From 2.41 eV to 2.74 eV, ε₁ is negative for one polarisation and positive for another, and that is the widest of several such stretches. But to count as hyperbolic it has to be larger in size than ε₂ in both, and no such range is 0.05 eV wide. Within that stretch it comes nearest at 2.61 eV, where ε is −4.5 + 36i across c and 5.3 + 41i along c."]}, "run_times": {"this_property": ["r²SCAN single point with independent-particle optics (4 atoms, 4,800 k-points, 73 bands, k·p interpolation between the k-points, spin-polarised): 4.4 min on 4 vCPUs (AMD EPYC)."]}}